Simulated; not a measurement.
{"material": "CoSi₂ on AlGaN₂(000-1)", "family": "contacts to nitride semiconductors", "design": {"semiconductor": "AlGaN2", "face": "(000-1)", "contact": "CoSi2"}, "name": "CoSi₂ on AlGaN₂(000-1)", "semiconductor": "AlGaN2", "semiconductor_face": "(000-1)", "contact": "CoSi2", "contact_structure": "fluorite type", "contact_space_group": "Fm-3m", "spin": "none, so any magnetic order is left out", "terminating_element": null, "segregated_element": null, "method": "Periodic cells of alternating semiconductor and contact, each with two interfaces and its own orientation of the contact, which takes the strain. The learned potential PET-MAD chose each cell's endings and arrangement. Our DFT code then relaxed all but the semiconductor's middle in r²SCAN (PAW, 480 eV). A barrier joins r²SCAN's Fermi level to the bulk's HSE06 band edges through the electrostatic potential in that middle, with spin–orbit coupling in the valence edge. It is the named face's, and the interface energy is the mean of that face's and the opposite one's. The interface energy is against the bulk semiconductor and the strained contact, whose strain energy is the learned potential's, at the chemical potentials given, which are in the middle of any range that is left free, and against the pure element for any added atoms. That with no reservoir has each cell at the potentials that favour it least, of those that the two crystals allow with the difference between the two mixed elements held as given. A relaxation has settled once its forces are under 0.12 eV/Å and the next step promises under 0.03 eV, or once they are under 0.35 eV/Å and two steps have gained under 0.03 eV.", "check_against_measurements": {"summary": "This method failed its comparison with measurements on such contacts. Against published electron barriers of 13 contacts on GaN and AlN, it was 1.16 eV off (root mean square), though studies of n-type and p-type layers differ by more than that among themselves. Within one study, the difference between two contacts was 1.00 eV off, which is worse than the 0.42 eV of predicting none. AlGaN₂, BN, most compounds and interface energies are unchecked. That comparison came before the search was made to favour stoichiometric faces, and a rerun of most of its cases was still worse than predicting none. The calculated gaps of GaN and AlN are 3.15 and 5.61 eV, against a measured 3.43 (Liu et al., MRS Proceedings) and 6.02 (Physical Review B 82, 075208, 2010). So these values are this method's, and aren't known to be a real contact's.", "properties": {}}, "notes": ["with one cell, the barrier is that of the arrangement found, and another search could give a different one", "across this face the ordered alloy is a stack of pure planes, and each face is tried with only three of its four endings, so which parent compound's layer the contact meets, and a surplus of up to a plane, needn't be a preference", "on this polar face the barrier is rough, as the potential's slope in the semiconductor's middle is followed in a straight line to the face", "every interface is clean and at 0 K; the search lets the outer 3 to 4 Å of each crystal mix, which for a reactive metal can take up most or all of the contact, as that may be only 11 Å thick", "the search is short and can miss the lowest arrangement, and the barriers have no image lowering or band bending", "the k-mesh is shifted to leave out the zone's centre, so states at a band's very edge aren't sampled; a negative barrier means that the Fermi level lies in the band, and its size is rough", "VASP supplied the band edges' small steps from the k-mesh to the true extrema, and the spin–orbit shift", "the two mixed elements' chemical potentials differ as the energies of formation of AlN and GaN do, or as nearly as the contact allows", "in choosing the cells, any more or less N than a stoichiometric face has was priced at whichever end of the semiconductor's range of chemical potentials favours it least", "AlGaN₂ is an ordered crystal, which stands for the alloy with equal parts", "the search could add or remove outer atoms, so the element that meets the contact needn't be the one that usually ends this face"], "electron_barrier_eV": 0.33, "hole_barrier_eV": 3.86, "hse06_band_gap_eV": 4.18, "interface_energy_J_per_m2": 1.27, "interface_energy_with_no_reservoir_J_per_m2": 1.63, "values_are": "means over the cells", "cells_without_a_result": 0, "barrier_standard_error_eV": 0.27, "barrier_standard_error_is": "from the 0.27 eV by which such a contact's cells usually scatter", "chemical_potentials_against_the_elements_eV": {"Al": -2.6, "Ga": -0.65, "N": -0.65, "Co": -0.62, "Si": -0.31}, "cells": [{"contact_face": "(100)", "contact_strains_percent": [2.5, -1.4], "area_angstrom2": 42.8, "formula": "Al20Co16Ga21N43Si34", "electron_barrier_eV": 0.33, "hole_barrier_eV": 3.86, "interface_energy_J_per_m2": 1.27, "rough_electron_barrier_at_the_opposite_face_eV": 1.6, "k_mesh": [6, 4, 1], "largest_force_eV_per_angstrom": 0.072, "relaxation_settled": true, "thickest_mixed_layer_angstrom": 0.0, "contact_atoms": 50, "contact_atoms_over_3.6_angstrom_from_the_semiconductors": 32, "structure_from_the_learned_potential": {"lattice_angstrom": [[4.718, 2.724, 0.0], [-6.291, 5.448, 0.0], [-4.382, 0.992, 36.197]], "species": ["Si", "Si", "Si", "Si", "Si", "Si", "Co", "Co", "Co", "Si", "Si", "Si", "Si", "Si", "Ga", "N", "N", "N", "Ga", "Ga", "Ga", "Ga", "Ga", "N", "N", "N", "N", "N", "Al", "Al", "Al", "Al", "Al", "N", "N", "N", "N", "N", "Ga", "Ga", "Ga", "Ga", "Ga", "N", "N", "N", "N", "N", "Al", "Al", "Al", "Al", "Al", "N", "N", "N", "N", "N", "Ga", "Ga", "Ga", "Ga", "Ga", "N", "N", "N", "N", "N", "Al", "Al", "Al", "Al", "Al", "N", "N", "N", "N", "N", "Ga", "Ga", "Ga", "Ga", "Ga", "N", "N", "N", "N", "N", "Al", "Al", "Al", "Al", "Al", "N", "N", "N", "N", "N", "Si", "Si", "Si", "Si", "Si", "Co", "Co", "Co", "Co", "Si", "Si", "Si", "Si", "Si", "Si", "Co", "Co", "Co", "Si", "Si", "Si", "Si", "Si", "Si", "Co", "Co", "Co", "Si", "Si", "Si", "Si", "Si", "Si", "Co", "Co", "Co"], "cartesian_positions_angstrom": [[1.756, 1.882, -13.362], [-0.621, 0.55, -13.362], [0.43, 4.21, -13.315], [-1.999, 2.777, -13.279], [-3.279, 5.032, -13.263], [-0.866, 6.408, -13.27], [-0.083, 2.394, -12.042], [-2.691, 6.913, -11.989], [0.87, 5.893, -11.694], [-0.218, 0.52, -10.815], [1.915, 2.313, -10.778], [-3.539, 5.247, -10.762], [-1.891, 2.568, -10.71], [0.142, 4.007, -10.5], [-1.147, 6.16, -10.379], [-2.916, 3.809, -9.952], [-4.845, 6.193, -9.884], [3.011, 3.678, -9.858], [0.024, 3.661, -8.018], [-3.142, 3.639, -7.925], [-1.542, 6.346, -7.96], [3.122, 3.634, -7.864], [-4.742, 6.321, -7.868], [-1.551, 2.747, -7.313], [-3.138, 5.45, -7.291], [1.551, 2.704, -7.293], [4.69, 2.713, -7.263], [0.033, 5.444, -7.257], [-3.139, 5.448, -5.373], [-1.564, 2.735, -5.386], [0.011, 5.445, -5.364], [-0.007, -0.008, -5.36], [1.562, 2.722, -5.375], [-4.72, 6.352, -4.825], [-3.137, 3.634, -4.821], [-1.569, 6.35, -4.814], [3.137, 3.636, -4.831], [0.0, 3.63, -4.813], [-4.718, 6.356, -2.846], [-3.145, 3.632, -2.846], [-1.573, 6.356, -2.846], [3.145, 3.632, -2.846], [0.0, 3.632, -2.846], [-3.145, 5.448, -2.178], [-1.573, 2.724, -2.178], [0.0, 5.448, -2.178], [0.0, 0.0, -2.178], [1.573, 2.724, -2.178], [-3.145, 5.448, -0.286], [-1.573, 2.724, -0.286], [0.0, 5.448, -0.286], [0.0, 0.0, -0.286], [1.573, 2.724, -0.286], [-4.718, 6.356, 0.286], [-3.145, 3.632, 0.286], [-1.573, 6.356, 0.286], [3.145, 3.632, 0.286], [0.0, 3.632, 0.286], [-4.718, 6.356, 2.252], [-3.145, 3.632, 2.252], [-1.573, 6.356, 2.252], [3.145, 3.632, 2.252], [0.0, 3.632, 2.252], [-3.145, 5.448, 2.919], [-1.573, 2.724, 2.919], [0.0, 5.448, 2.919], [0.0, 0.0, 2.919], [1.573, 2.724, 2.919], [-3.145, 5.448, 4.795], [-1.572, 2.726, 4.797], [0.003, 5.451, 4.799], [0.003, -0.0, 4.8], [1.573, 2.723, 4.794], [-4.714, 6.356, 5.404], [-3.143, 3.636, 5.406], [-1.576, 6.352, 5.399], [3.142, 3.631, 5.39], [0.001, 3.634, 5.394], [3.139, 3.631, 7.324], [0.006, 3.639, 7.329], [-1.586, 6.347, 7.337], [-4.712, 6.356, 7.346], [-3.138, 3.642, 7.349], [-1.578, 8.168, 8.0], [-1.556, 2.718, 8.031], [0.0, 5.46, 8.028], [1.566, 2.73, 8.047], [-3.153, 5.446, 8.095], [-1.587, 8.161, 9.845], [-1.519, 2.696, 9.883], [0.014, 5.492, 9.878], [1.553, 2.743, 9.911], [-3.15, 5.444, 9.981], [3.146, 3.575, 10.505], [-0.008, 3.717, 10.534], [-1.569, 6.379, 10.519], [1.5, 0.929, 10.526], [-3.072, 3.57, 10.527], [-2.814, 3.157, 12.277], [3.319, 3.35, 12.329], [-0.076, 4.051, 12.337], [-1.584, 6.627, 12.327], [1.129, 0.927, 12.324], [-0.872, 2.415, 13.528], [-3.45, 6.939, 13.587], [0.178, 5.975, 13.621], [-2.092, 4.698, 13.677], [1.003, 1.967, 14.943], [3.347, 3.312, 14.964], [-4.044, 5.154, 14.972], [-2.679, 2.806, 15.018], [-0.236, 4.189, 15.03], [-1.606, 6.591, 15.037], [1.544, 3.758, 16.314], [-5.822, 5.63, 16.31], [-2.134, 4.683, 16.247], [-1.621, 6.496, 17.619], [-2.649, 2.885, 17.615], [1.009, 1.965, 17.64], [3.369, 3.328, 17.645], [-3.958, 5.147, 17.604], [-0.312, 4.235, 17.621], [-0.827, 2.429, 18.945], [-3.453, 6.946, 18.943], [0.226, 6.056, 18.918], [-3.996, 5.139, 20.261], [-0.283, 4.244, 20.252], [3.382, 3.322, 20.249], [1.0, 1.947, 20.275], [-1.598, 6.522, 20.245], [-2.66, 2.874, 20.254], [1.566, 3.749, 21.595], [-5.834, 5.583, 21.636], [-2.142, 4.727, 21.576]]}, "structure_relaxed_in_r2scan": {"lattice_angstrom": [[4.718, 2.724, 0.0], [-6.291, 5.448, 0.0], [-4.357, 0.981, 36.218]], "species": ["Si", "Si", "Si", "Si", "Si", "Si", "Co", "Co", "Co", "Si", "Si", "Si", "Si", "Si", "Ga", "N", "N", "N", "Ga", "Ga", "Ga", "Ga", "Ga", "N", "N", "N", "N", "N", "Al", "Al", "Al", "Al", "Al", "N", "N", "N", "N", "N", "Ga", "Ga", "Ga", "Ga", "Ga", "N", "N", "N", "N", "N", "Al", "Al", "Al", "Al", "Al", "N", "N", "N", "N", "N", "Ga", "Ga", "Ga", "Ga", "Ga", "N", "N", "N", "N", "N", "Al", "Al", "Al", "Al", "Al", "N", "N", "N", "N", "N", "Ga", "Ga", "Ga", "Ga", "Ga", "N", "N", "N", "N", "N", "Al", "Al", "Al", "Al", "Al", "N", "N", "N", "N", "N", "Si", "Si", "Si", "Si", "Si", "Co", "Co", "Co", "Co", "Si", "Si", "Si", "Si", "Si", "Si", "Co", "Co", "Co", "Si", "Si", "Si", "Si", "Si", "Si", "Co", "Co", "Co", "Si", "Si", "Si", "Si", "Si", "Si", "Co", "Co", "Co"], "cartesian_positions_angstrom": [[1.727, 1.895, -13.395], [-0.64, 0.553, -13.398], [0.399, 4.204, -13.347], [-2.025, 2.783, -13.308], [-3.312, 5.035, -13.315], [-0.894, 6.415, -13.322], [-0.108, 2.403, -12.008], [-2.725, 6.902, -12.019], [0.82, 5.872, -11.693], [-0.279, 0.509, -10.84], [1.883, 2.252, -10.81], [-3.56, 5.216, -10.796], [-1.955, 2.525, -10.754], [0.122, 4.013, -10.51], [-1.201, 6.189, -10.405], [-2.891, 3.808, -9.934], [-4.868, 6.152, -9.891], [2.93, 3.631, -9.87], [0.027, 3.68, -8.046], [-3.134, 3.646, -7.941], [-1.53, 6.349, -7.998], [3.115, 3.629, -7.878], [-4.743, 6.321, -7.884], [-1.548, 2.743, -7.307], [-3.136, 5.456, -7.282], [1.55, 2.702, -7.281], [4.689, 2.718, -7.258], [0.041, 5.455, -7.242], [-3.136, 5.45, -5.386], [-1.562, 2.735, -5.399], [0.013, 5.449, -5.374], [-0.007, -0.008, -5.373], [1.56, 2.722, -5.385], [-4.718, 6.352, -4.806], [-3.132, 3.637, -4.802], [-1.568, 6.354, -4.797], [3.138, 3.636, -4.812], [0.001, 3.632, -4.797], [-4.718, 6.356, -2.846], [-3.145, 3.632, -2.846], [-1.573, 6.356, -2.846], [3.145, 3.632, -2.846], [0.0, 3.632, -2.846], [-3.145, 5.448, -2.178], [-1.573, 2.724, -2.178], [0.0, 5.448, -2.178], [0.0, 0.0, -2.178], [1.573, 2.724, -2.178], [-3.145, 5.448, -0.286], [-1.573, 2.724, -0.286], [0.0, 5.448, -0.286], [0.0, 0.0, -0.286], [1.573, 2.724, -0.286], [-4.718, 6.356, 0.286], [-3.145, 3.632, 0.286], [-1.573, 6.356, 0.286], [3.145, 3.632, 0.286], [0.0, 3.632, 0.286], [-4.718, 6.356, 2.252], [-3.145, 3.632, 2.252], [-1.573, 6.356, 2.252], [3.145, 3.632, 2.252], [0.0, 3.632, 2.252], [-3.145, 5.448, 2.919], [-1.573, 2.724, 2.919], [0.0, 5.448, 2.919], [0.0, 0.0, 2.919], [1.573, 2.724, 2.919], [-3.146, 5.448, 4.804], [-1.574, 2.728, 4.806], [0.001, 5.452, 4.809], [0.001, -0.0, 4.811], [1.573, 2.723, 4.804], [-4.713, 6.357, 5.396], [-3.143, 3.638, 5.401], [-1.578, 6.352, 5.394], [3.143, 3.634, 5.382], [0.001, 3.635, 5.385], [3.14, 3.633, 7.331], [0.005, 3.643, 7.334], [-1.59, 6.346, 7.349], [-4.708, 6.355, 7.354], [-3.136, 3.647, 7.361], [-1.575, 8.169, 7.976], [-1.554, 2.72, 8.011], [0.001, 5.463, 8.005], [1.565, 2.732, 8.017], [-3.154, 5.447, 8.089], [-1.583, 8.162, 9.842], [-1.514, 2.696, 9.89], [0.014, 5.494, 9.881], [1.558, 2.743, 9.904], [-3.152, 5.449, 10.02], [3.151, 3.573, 10.455], [-0.0, 3.719, 10.493], [-1.562, 6.384, 10.483], [1.493, 0.94, 10.5], [-3.072, 3.567, 10.498], [-2.82, 3.114, 12.273], [3.321, 3.318, 12.306], [-0.048, 4.029, 12.322], [-1.571, 6.65, 12.317], [1.074, 0.971, 12.336], [-0.857, 2.38, 13.449], [-3.45, 6.922, 13.554], [0.157, 5.946, 13.577], [-2.054, 4.667, 13.632], [1.005, 1.954, 14.926], [3.355, 3.299, 14.933], [-4.025, 5.144, 14.953], [-2.672, 2.801, 14.97], [-0.244, 4.16, 15.0], [-1.613, 6.572, 14.998], [1.55, 3.754, 16.271], [-5.814, 5.615, 16.275], [-2.128, 4.676, 16.203], [-1.616, 6.49, 17.587], [-2.65, 2.871, 17.585], [1.018, 1.957, 17.604], [3.368, 3.315, 17.606], [-3.953, 5.138, 17.576], [-0.303, 4.227, 17.588], [-0.826, 2.425, 18.908], [-3.447, 6.94, 18.93], [0.233, 6.042, 18.9], [-3.995, 5.128, 20.248], [-0.29, 4.236, 20.241], [3.388, 3.326, 20.232], [0.994, 1.946, 20.246], [-1.592, 6.517, 20.222], [-2.655, 2.868, 20.237], [1.561, 3.751, 21.575], [-5.829, 5.575, 21.613], [-2.138, 4.723, 21.565]]}}], "notes_on_the_results": {"notes": ["the search could add or remove atoms at the chemical potentials given, as if from a reservoir, and the interface energy includes what that gained; had the two crystals been their only source, with pure elements left over or the alloy's proportions shifted, the same cells would give 1.63 J/m², or less if those elements reacted in turn"]}, "run_times": ["structure search with the learned potential PET-MAD, 2 runs (108 to 134 atoms): 478 to 904 s each on 16 vCPUs (AMD EPYC).", "r²SCAN relaxation in our DFT code (134 atoms): 242 s on 16 vCPUs (AMD EPYC).", "r²SCAN single point in our DFT code (134 atoms): 697 s on 16 vCPUs (AMD EPYC)."]}